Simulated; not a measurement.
{"formula": "YRh2B2C", "space_group": "I4/mmm", "property": "shifts of the vibrations at Γ with pressure", "method": {"name": "harmonic modes at Γ, from force constants by perturbation theory in r²SCAN, in cells with 2% less and more volume, with the shape and atoms relaxed", "program": "The DFT code, with our own scripts for the modes and their slopes", "known_error": "In our only test on a metal, Sb, the slope was nearly twice the measured one, while in 14 insulators without moments, half of 62 measured slopes, all under 10 cm⁻¹ per GPa, were met within 0.4."}, "notes": ["A Grüneisen parameter is −d ln ν/d ln V, and a slope is that times the frequency over the bulk modulus, both at zero pressure and 0 K.", "In our tests, two codes' Grüneisen parameters differed by up to 0.15 for lines above 170 cm⁻¹, and mostly by up to 0.4 for those from 90 to 150, and none under 90 was compared. For a line near 90 cm⁻¹ that pressure softens fast, they were −5.9 and −4.4.", "In our tests on 20 non-magnetic metals in r²SCAN, 1.5 times the k-points along each axis changed the highest line's Grüneisen parameter by 3% or less in 18, and by 10 and 14% in the other two.", "The k-points can move a metal's low modes far: in our tests a denser mesh raised one by half in one metal, and made a large imaginary one real in another."], "caution": "Some of these results are doubtful; see the notes after them.", "structure": {"cell": {"a": 3.766, "c": 10.359}, "sites": [["Y", "2a", 0, 0, 0], ["Rh", "4d", 0, 0.5, 0.25], ["B", "4e", 0, 0, 0.3557], ["C", "2b", 0, 0, 0.5]], "relaxed_in": "r²SCAN", "starting_structure": "a calculated one from the Materials Project"}, "values": {"highest_mode_slope_cm-1_per_GPa": 7.4, "highest_mode_gruneisen_parameter": 1.24, "least_gruneisen_parameter_of_modes_from_50_cm-1": 1.24, "modes": [{"frequency_cm-1": 105, "symmetry": "Eu", "allowed_in": "infrared", "gruneisen_parameter": 2.2, "slope_cm-1_per_GPa": 1.1, "kinetic_energy_and_motion": "Y 69%, Rh 30%"}, {"frequency_cm-1": 115, "symmetry": "A2u", "allowed_in": "infrared", "gruneisen_parameter": 3.6, "slope_cm-1_per_GPa": 1.9, "kinetic_energy_and_motion": "Y 73%, Rh 21%"}, {"frequency_cm-1": 154, "symmetry": "B1g", "allowed_in": "Raman", "gruneisen_parameter": 1.3, "slope_cm-1_per_GPa": 1.0, "kinetic_energy_and_motion": "Rh 100%"}, {"frequency_cm-1": 240, "symmetry": "Eg", "allowed_in": "Raman", "gruneisen_parameter": 1.28, "slope_cm-1_per_GPa": 1.4, "kinetic_energy_and_motion": "Rh 90%"}, {"frequency_cm-1": 336, "symmetry": "Eu", "allowed_in": "infrared", "gruneisen_parameter": 1.24, "slope_cm-1_per_GPa": 1.9, "kinetic_energy_and_motion": "C 89%"}, {"frequency_cm-1": 388, "symmetry": "A2u", "allowed_in": "infrared", "gruneisen_parameter": 1.25, "slope_cm-1_per_GPa": 2.3, "kinetic_energy_and_motion": "B 54%, C 29%, Rh 17%; shifts B₂C groups"}, {"frequency_cm-1": 437, "symmetry": "Eg", "allowed_in": "Raman", "gruneisen_parameter": 2.12, "slope_cm-1_per_GPa": 4.3, "kinetic_energy_and_motion": "B 90%; turns B₂C groups"}, {"frequency_cm-1": 456, "symmetry": "Eu", "allowed_in": "infrared", "gruneisen_parameter": 1.67, "slope_cm-1_per_GPa": 3.5, "kinetic_energy_and_motion": "B 89%; bends B₂C groups"}, {"frequency_cm-1": 859, "symmetry": "A1g", "allowed_in": "Raman", "gruneisen_parameter": 1.3, "slope_cm-1_per_GPa": 5.2, "kinetic_energy_and_motion": "B 100%; stretches B–C symmetrically"}, {"frequency_cm-1": 1269, "symmetry": "A2u", "allowed_in": "infrared", "gruneisen_parameter": 1.24, "slope_cm-1_per_GPa": 7.4, "kinetic_energy_and_motion": "C 65%, B 35%; stretches B–C antisymmetrically"}], "bulk_modulus_GPa": 214, "percent_change_of_axes_for_1_percent_of_volume": {"a": 0.34, "c": 0.33}}, "ground_state": {"method": "r²SCAN", "program": "dft", "energy_above_hull_meV_per_atom": 0, "magnetic_order": "none"}, "notes_on_the_results": {"notes": ["If it's really a metal, free electrons largely hide the infrared lines.", "A separate calculation of its harmonic spectrum, by frozen waves, found no imaginary mode at its own wavevectors."]}, "run_times": {"this_property": ["r²SCAN relaxation in a fixed cell, 7 runs (6 atoms, 1,200 k-points): from 6 s (2 steps) to 10 s (3 steps) on 16 vCPUs (AMD EPYC), summing to 50 s.", "r²SCAN DFPT Γ-point phonons with their ground state, 3 runs (6 atoms, 1,200 k-points): 2.3 to 2.6 min each on 16 vCPUs (AMD EPYC), summing to 7.3 min.", "Together these used 2.2 vCPU-hours."]}}